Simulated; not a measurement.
{"formula": "Na2TlGdI6", "space_group": "C2", "property": "electric field gradients and quadrupole couplings", "method": {"name": "r²SCAN+rVV10", "program": "dft", "known_error": "In our tests on 74 crystals, none a known magnet or with a U, 83 quadrupole couplings lay typically 10% from the measured ones, but small ones can be far off, and in four salts with nearly degenerate d orbitals Fe's Mössbauer splittings were mostly 1.6 to 3 times too large."}, "notes": ["The gradients are for atoms at rest. Vzz is the tensor's principal value of largest size. A coupling is the size of eQVzz/h, for the isotope's tabulated quadrupole moment Q (Stone, IAEA, INDC(NDS)-0833, 2021). A site's number counts its element's sites in the structure's order.", "Spin–orbit coupling is left out, which can move the gradients at and beside Tl, Gd and I. In our tests it moved some heavy elements' by next to nothing, and Bi's in Bi₂Se₃ by over half.", "The gradient at Gd is less sure than the known error says: in our tests on three metals, Gd's was 0.4 to 1.6 times the measured one.", "We haven't compared a gradient at Tl with measurement, so the known error doesn't cover it.", "The gradients are those of the magnetic state, whose order, uneven filling of the orbitals or slight distortion can give a site a gradient or an asymmetry that the structure's symmetry forbids. Where it makes a site's atoms differ, the largest is given. An NQR line leaves out the hyperfine field of that order, which would split it.", "The remaining notes are on the crystal's structure and ground state.", "Without spin–orbit coupling, the gap in r²SCAN+rVV10 of a halide of Tl or Pb is typically about 10% too narrow.", "With spin–orbit coupling a gap in r²SCAN+rVV10 is usually too narrow, so it needn't be nearer the real one than the gap without.", "r²SCAN+rVV10 can choose the wrong magnetic order, or give one to a crystal that really has none."], "caution": "Some of these results are doubtful; see the notes after them.", "values": {"sites": {"Na1": {"Vzz_1e21_V_per_m2": -0.055, "asymmetry": 0.96, "isotope": "23Na", "quadrupole_coupling_size_MHz": 0.138, "highest_NQR_line_MHz": 0.079}, "Na2": {"Vzz_1e21_V_per_m2": 0.074, "asymmetry": 0.35, "isotope": "23Na", "quadrupole_coupling_size_MHz": 0.185, "highest_NQR_line_MHz": 0.094}, "Tl": {"Vzz_1e21_V_per_m2": -3.4, "asymmetry": 0.33}, "Gd": {"Vzz_1e21_V_per_m2": 0.42, "asymmetry": 0.41, "isotope": "155Gd", "quadrupole_coupling_size_MHz": 13.0, "highest_NQR_line_MHz": 6.67}, "I1": {"Vzz_1e21_V_per_m2": -8.86, "asymmetry": 0.41, "Vzz_axis": "towards a neighbouring Na", "isotope": "127I", "quadrupole_coupling_size_MHz": 147, "highest_NQR_line_MHz": 42.9}, "I2": {"Vzz_1e21_V_per_m2": 15.4, "asymmetry": 0.04, "Vzz_axis": "towards a neighbouring Gd", "isotope": "127I", "quadrupole_coupling_size_MHz": 256, "highest_NQR_line_MHz": 76.7}, "I3": {"Vzz_1e21_V_per_m2": -9.42, "asymmetry": 0.29, "Vzz_axis": "towards a neighbouring Na", "isotope": "127I", "quadrupole_coupling_size_MHz": 157, "highest_NQR_line_MHz": 46.3}}}, "structure": {"cell": {"a": 7.771, "b": 13.581, "c": 8.348, "beta": 109.13}, "sites": [["Na", "2a", 0, 0, 0], ["Na", "2a", 0, 0.3379, 0], ["Tl", "2b", 0, 0.8397, 0.5], ["Gd", "2a", 0, 0.6711, 0], ["I", "4c", 0.2447, 0.829, 0.2256], ["I", "4c", 0.2373, 0.5122, 0.2253], ["I", "4c", 0.2444, 0.6672, 0.776]], "relaxed_in": "r²SCAN+rVV10", "starting_structure": "a calculated one, made by putting other elements into a structure from the Materials Project or the Crystallography Open Database and relaxing it with the learned potential PET-OMat"}, "ground_state": {"method": "r²SCAN+rVV10", "program": "dft", "energy_above_hull_meV_per_atom": 19, "magnetic_order": "ferromagnetic", "kind_of_order_is_decided_in_this_method": false}, "notes_on_the_results": {"notes": ["By Löwdin's projections, I1's p orbital along the axis of Vzz holds 1.87 electrons, and the two across it 1.78 each on average; I2's p orbital along the axis of Vzz holds 1.70 electrons, and the two across it 1.87 each on average; I3's p orbital along the axis of Vzz holds 1.87 electrons, and the two across it 1.78 each on average. These counts move charge from anions to cations, so they compare only between sites with like neighbours, and to about 0.03 electron. In our tests an imbalance of under 0.2 electron followed the gradient poorly.", "Where the asymmetry is near 1, Vzz's sign and axis say little.", "The remaining notes are on the crystal's structure and ground state.", "The magnetic order is undecided, since the lowest states are too close to rank with confidence. The spins lie 7.8 Å or more apart and hardly couple, so they would be paramagnetic at all but the lowest temperatures."]}, "run_times": {"this_property": ["r²SCAN+rVV10 single point with electric field gradients (10 atoms, 100 k-points, spin-polarised): 82 s on 16 vCPUs (Intel Xeon).", "r²SCAN+rVV10 single point (10 atoms, 100 k-points, spin-polarised): 2.0 min on 16 vCPUs (Intel Xeon).", "Together these used 54 vCPU-minutes."]}}